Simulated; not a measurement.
{"formula": "SrCrF5", "space_group": "P2_12_12_1", "property": "Bader charges", "method": {"name": "r²SCAN+U (U = 1 eV on Cr), with Bader's analysis of the density", "program": "our DFT code", "known_error": "In our tests on over 100 crystals, our DFT code's and VASP's mean charges of an element differed by 0.01 e in the median, and by about 0.3 e at most, in perchlorates, where our DFT code's match a calculation with all the electrons."}, "notes": ["A Bader charge is not an oxidation state: in a salt it's usually smaller, and in an alloy it also counts how the atoms share the space.", "Our own script averages the atoms' charges, and gives any maximum of the density on a bond between two like atoms of a non-metal or metalloid to those atoms.", "The remaining notes are on the crystal's structure and ground state.", "In our tests on five chlorides and bromides, the gap in r²SCAN with a U was up to 1.5 eV too narrow. We have tested no fluoride, whose gap may be several eV too narrow.", "r²SCAN+U can choose the wrong magnetic order, or give one to a crystal that really has none."], "caution": "The crystal's structure or ground state is in some doubt; see the notes after the results.", "values": {"mean_charges_e": {"Sr": 1.77, "Cr": 2.05, "F": -0.76}, "mean_basin_volumes_Å3": {"Sr": 16.8, "Cr": 7.4, "F": 13.7}}, "structure": {"cell": {"a": 4.989, "b": 5.591, "c": 13.292}, "sites": [["Sr", "4a", 0.2437, 0.1558, 0.3412], ["Cr", "4a", 0.1738, 0.8614, 0.5883], ["F", "4a", 0.0068, 0.1236, 0.5244], ["F", "4a", 0.0793, 0.3688, 0.8068], ["F", "4a", 0.0641, 0.1338, 0.9791], ["F", "4a", 0.1219, 0.9328, 0.1691], ["F", "4a", 0.159, 0.3955, 0.1555]], "relaxed_in": "r²SCAN+U (U = 1 eV on Cr)", "starting_structure": "a guess, made by putting other elements into another crystal's structure, and relaxing or resizing it with learned potentials"}, "ground_state": {"method": "r²SCAN+U", "program": "our DFT code", "energy_above_hull_meV_per_atom": 0, "magnetic_order": "antiferromagnetic", "kind_of_order_is_decided_in_this_method": false}, "notes_on_the_results": {"notes": ["The remaining notes are on the crystal's structure and ground state.", "The magnetic order is undecided, since the lowest states are too close to rank with confidence.", "The gap depends on the order: in r²SCAN+U and on the same k-points, another state, with a net moment of 1.5 μB per formula unit, has a gap that is 0.31 eV narrower."]}, "run_times": {"this_property": ["Our DFT code, r²SCAN+U single point with Bader charges (28 atoms, 100 k-points, spin-polarised): 94 s on 16 vCPUs (AMD EPYC)."]}}